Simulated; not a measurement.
{"formula": "YInF6", "space_group": "Fm-3m", "property": "band gap", "method": {"name": "HSE06, without phonons or spin–orbit coupling, but for the values that name the coupling", "program": "dft"}, "values": {"band_gap_eV": 8.29, "gap_type": "direct", "valence_top_at": "Γ", "conduction_bottom_at": "Γ", "least_direct_gap_eV": 8.29, "band_gap_with_spin_orbit_eV": 8.28}, "structure": {"cell": {"a": 8.488}, "sites": [["Y", "4a", 0, 0, 0], ["In", "4b", 0.5, 0.5, 0.5], ["F", "24e", 0.2558, 0, 0]], "relaxed_in": "r²SCAN", "starting_structure": "a calculated one from the Alexandria database"}, "ground_state": {"method": "r²SCAN", "program": "dft", "energy_above_hull_meV_per_atom": 53, "band_gap_eV": 6.89, "magnetic_order": "none"}, "notes_on_the_results": {"notes": ["The gap with spin–orbit coupling is HSE06's, less the 0.01 eV that the coupling takes from the gap in r²SCAN on this structure."], "on_the_method": {"known_error": "In our tests on 19 halides to which it gave over 6 eV, HSE06 was 2 eV narrower than the measured gap on average."}}, "run_times": {"this_property": ["HSE06 single point with band energies (8 atoms, 3×3×3 k-mesh, bands at 3 k-points): 9 s on 16 vCPUs (AMD EPYC).", "r²SCAN+SOC single point with band energies (8 atoms, 4×4×4 k-mesh, with a search for the band edges over many further k-points): 5 s on 16 vCPUs (AMD EPYC).", "Together these used 3.7 vCPU-minutes.", "Of these, the runs added for a study of the band edges with spin–orbit coupling (methods run: r²SCAN+SOC) used 80 vCPU-seconds.", "A calculation may also rest on runs that weren't added for it."]}}